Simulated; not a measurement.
{"series": "AlN with 6 Zn on cation sites and 6 X on cation sites, in a cell of 48 formula units, stress-free", "what_changes": "the element X", "about": "These values are gathered from the members' own records, and the series may have further members that aren't given here. A pair of members is compared in the methods that have both. The methods disagree on it if two put it in opposite orders, each by more than any stated margin, and it's otherwise too close to tell if one is within that margin. Signs are counted likewise. A percentage is null where the mean size is within the margin. Agreement between methods doesn't show that they're right.", "quantities": [{"quantity": "the rock salt phase's energy over the wurtzite phase's, in meV per formula unit", "methods_and_checks": ["DFT, from structures that the learned potential PET-MAD proposed. Each semilocal functional has its own relaxations, and any other method is a single point on those of r²SCAN+rVV10. Rock salt's cations are always quasi-random. The nearest checks against measurements follow, for r²SCAN+rVV10. The dopant's share past which rock salt is lower than wurtzite, against where it first appears in films: 33% off on 4 values (mark 25%). This missed our marks. It's 49% against 35 to 40% in AlScN, 37% against 58% in ZnMgO, and 19% against 30% in AlCrN."], "members": [{"member": "Ti", "r²SCAN+rVV10": 245.4, "r²SCAN": 290.7, "PBEsol": 169.2, "LDA": 152.7, "HSE06": 250.8}, {"member": "Zr", "r²SCAN+rVV10": 270.2, "r²SCAN": 314.1, "PBEsol": 188.2, "LDA": 178.5, "HSE06": 267.6}, {"member": "Hf", "r²SCAN+rVV10": 254.9, "r²SCAN": 300.2, "PBEsol": 178.8, "LDA": 168.9, "HSE06": 256.6}, {"member": "Si", "r²SCAN+rVV10": 428.9, "r²SCAN": 472.1, "PBEsol": 332.3, "LDA": 323.1, "HSE06": 421.7}, {"member": "Ge", "r²SCAN+rVV10": 438.0, "r²SCAN": 482.8, "PBEsol": 353.7, "LDA": 346.9, "HSE06": 443.0}, {"member": "Sn", "r²SCAN+rVV10": 397.6, "r²SCAN": 442.6, "PBEsol": 328.1, "LDA": 322.8, "HSE06": 406.5}], "agreement": {"margin": 2.0, "all methods": {"on_each_member's_sign": {"agree": 6, "disagree": 0}, "on_each_pair's_order": {"agree": 14, "disagree": 0, "too_close_to_tell": 1}}, "r²SCAN against r²SCAN+rVV10": {"on_each_member's_sign": {"agree": 6, "disagree": 0}, "on_each_pair's_order": {"agree": 15, "disagree": 0}, "mean_difference": 44.6, "mean_absolute_difference_as_percent_of_the_mean_size": 13.1, "mean_absolute_difference_in_changes_between_members_as_percent_of_their_mean_size": 0.9}, "PBEsol against r²SCAN+rVV10": {"on_each_member's_sign": {"agree": 6, "disagree": 0}, "on_each_pair's_order": {"agree": 15, "disagree": 0}, "mean_difference": -80.8, "mean_absolute_difference_as_percent_of_the_mean_size": 23.8, "mean_absolute_difference_in_changes_between_members_as_percent_of_their_mean_size": 10.3}, "LDA against r²SCAN+rVV10": {"on_each_member's_sign": {"agree": 6, "disagree": 0}, "on_each_pair's_order": {"agree": 14, "disagree": 0, "too_close_to_tell": 1}, "mean_difference": -90.4, "mean_absolute_difference_as_percent_of_the_mean_size": 26.6, "mean_absolute_difference_in_changes_between_members_as_percent_of_their_mean_size": 10.9}, "HSE06 against r²SCAN+rVV10": {"on_each_member's_sign": {"agree": 6, "disagree": 0}, "on_each_pair's_order": {"agree": 15, "disagree": 0}, "mean_difference": 1.87, "mean_absolute_difference_as_percent_of_the_mean_size": 1.5, "mean_absolute_difference_in_changes_between_members_as_percent_of_their_mean_size": 6.7}}}, {"quantity": "the wurtzite phase's gap, in eV", "methods_and_checks": ["DFT, from structures that the learned potential PET-MAD proposed. Each semilocal functional has its own relaxations, and any other method is a single point on those of r²SCAN+rVV10. The gap counts a defect's level. The nearest checks against measurements follow. The HSE06 gap, against AlScN, AlBN, AlYN and ZnMgO films: 12% off on 13 values (mark 10%); the changes are 39% off; 7 of 8 go the right way. This missed our marks."], "members": [{"member": "Ti", "r²SCAN+rVV10": 1.43, "r²SCAN": 1.44, "PBEsol": 1.23, "LDA": 1.19, "HSE06": 2.38}, {"member": "Zr", "r²SCAN+rVV10": 2.03, "r²SCAN": 2.05, "PBEsol": 1.73, "LDA": 1.69, "HSE06": 2.86}, {"member": "Hf", "r²SCAN+rVV10": 2.28, "r²SCAN": 2.31, "PBEsol": 1.92, "LDA": 1.88, "HSE06": 3.1}, {"member": "Si", "r²SCAN+rVV10": 3.22, "r²SCAN": 3.23, "PBEsol": 2.62, "LDA": 2.85, "HSE06": 4.08}, {"member": "Ge", "r²SCAN+rVV10": 2.49, "r²SCAN": 2.49, "PBEsol": 1.98, "LDA": 2.16, "HSE06": 3.42}, {"member": "Sn", "r²SCAN+rVV10": 1.77, "r²SCAN": 1.78, "PBEsol": 1.34, "LDA": 1.46, "HSE06": 2.65}], "agreement": {"margin": 0.03, "all methods": {"on_each_member's_sign": {"agree": 6, "disagree": 0}, "on_each_pair's_order": {"agree": 15, "disagree": 0}}, "r²SCAN against r²SCAN+rVV10": {"on_each_member's_sign": {"agree": 6, "disagree": 0}, "on_each_pair's_order": {"agree": 15, "disagree": 0}, "mean_difference": 0.0133, "mean_absolute_difference_as_percent_of_the_mean_size": 0.6, "mean_absolute_difference_in_changes_between_members_as_percent_of_their_mean_size": 1.6}, "PBEsol against r²SCAN+rVV10": {"on_each_member's_sign": {"agree": 6, "disagree": 0}, "on_each_pair's_order": {"agree": 15, "disagree": 0}, "mean_difference": -0.4, "mean_absolute_difference_as_percent_of_the_mean_size": 18.2, "mean_absolute_difference_in_changes_between_members_as_percent_of_their_mean_size": 23.8}, "LDA against r²SCAN+rVV10": {"on_each_member's_sign": {"agree": 6, "disagree": 0}, "on_each_pair's_order": {"agree": 15, "disagree": 0}, "mean_difference": -0.332, "mean_absolute_difference_as_percent_of_the_mean_size": 15.1, "mean_absolute_difference_in_changes_between_members_as_percent_of_their_mean_size": 8.7}, "HSE06 against r²SCAN+rVV10": {"on_each_member's_sign": {"agree": 6, "disagree": 0}, "on_each_pair's_order": {"agree": 15, "disagree": 0}, "mean_difference": 0.878, "mean_absolute_difference_as_percent_of_the_mean_size": 39.9, "mean_absolute_difference_in_changes_between_members_as_percent_of_their_mean_size": 8.5}}}, {"quantity": "the barrier to uniform reversal by the layered hexagonal structure, in meV per formula unit", "methods_and_checks": ["DFT, from structures that the learned potential PET-MAD proposed. Each semilocal functional has its own relaxations, and any other method is a single point on those of r²SCAN+rVV10. A barrier is its top over the starting state, so it leaves out the larger climb from any lower structure on the way. Barriers have no measured values. The nearest checks against measurements follow, for r²SCAN+rVV10. The steepest slope of a uniform reversal's energy against its polarisation, in stress-free cells, against alloy films' coercive fields: 4.0 times as large on 9 values (mark 50%). This missed our marks. In clamped AlScN it's 6 times. Films switch by nuclei and moving walls. That slope's relative changes, against those of coercive fields: the changes are 39% off; 12 of 14 go the right way. This met our marks."], "members": [{"member": "Ti", "r²SCAN+rVV10": 158.1, "r²SCAN": 168.2, "PBEsol": 128.7, "LDA": 124.8, "HSE06": 158.5}, {"member": "Zr", "r²SCAN+rVV10": 170.4, "r²SCAN": 179.7, "PBEsol": 137.3, "LDA": 136.5, "HSE06": 165.5}, {"member": "Hf", "r²SCAN+rVV10": 165.9, "r²SCAN": 175.6, "PBEsol": 135.7, "LDA": 134.4, "HSE06": 163.5}, {"member": "Si", "r²SCAN+rVV10": 288.1, "r²SCAN": 298.1, "PBEsol": 249.7, "LDA": 250.6, "HSE06": 284.1}, {"member": "Ge", "r²SCAN+rVV10": 297.9, "r²SCAN": 307.9, "PBEsol": 263.6, "LDA": 266.4, "HSE06": 296.3}, {"member": "Sn", "r²SCAN+rVV10": 272.2, "r²SCAN": 281.4, "PBEsol": 244.5, "LDA": 247.8, "HSE06": 271.4}], "agreement": {"margin": 2.0, "all methods": {"on_each_member's_sign": {"agree": 6, "disagree": 0}, "on_each_pair's_order": {"agree": 14, "disagree": 0, "too_close_to_tell": 1}}, "r²SCAN against r²SCAN+rVV10": {"on_each_member's_sign": {"agree": 6, "disagree": 0}, "on_each_pair's_order": {"agree": 15, "disagree": 0}, "mean_difference": 9.72, "mean_absolute_difference_as_percent_of_the_mean_size": 4.3, "mean_absolute_difference_in_changes_between_members_as_percent_of_their_mean_size": 0.6}, "PBEsol against r²SCAN+rVV10": {"on_each_member's_sign": {"agree": 6, "disagree": 0}, "on_each_pair's_order": {"agree": 14, "disagree": 0, "too_close_to_tell": 1}, "mean_difference": -32.2, "mean_absolute_difference_as_percent_of_the_mean_size": 14.3, "mean_absolute_difference_in_changes_between_members_as_percent_of_their_mean_size": 6.1}, "LDA against r²SCAN+rVV10": {"on_each_member's_sign": {"agree": 6, "disagree": 0}, "on_each_pair's_order": {"agree": 15, "disagree": 0}, "mean_difference": -32.0, "mean_absolute_difference_as_percent_of_the_mean_size": 14.2, "mean_absolute_difference_in_changes_between_members_as_percent_of_their_mean_size": 6.4}, "HSE06 against r²SCAN+rVV10": {"on_each_member's_sign": {"agree": 6, "disagree": 0}, "on_each_pair's_order": {"agree": 14, "disagree": 0, "too_close_to_tell": 1}, "mean_difference": -2.22, "mean_absolute_difference_as_percent_of_the_mean_size": 1.0, "mean_absolute_difference_in_changes_between_members_as_percent_of_their_mean_size": 3.2}}}, {"quantity": "the barrier on the lowest free path found, in meV per formula unit", "methods_and_checks": ["DFT, from structures that the learned potential PET-MAD proposed. Each semilocal functional has its own relaxations, and any other method is a single point on those of r²SCAN+rVV10. A barrier is its top over the starting state, so it leaves out the larger climb from any lower structure on the way. On a free path the rows of atoms needn't reverse in step, so its barrier depends on the cell's size. The main method is r²SCAN+rVV10. The other methods have only the saddle that is highest in the main one. Barriers have no measured values. The nearest checks against measurements follow, for r²SCAN+rVV10. The steepest slope of a uniform reversal's energy against its polarisation, in stress-free cells, against alloy films' coercive fields: 4.0 times as large on 9 values (mark 50%). This missed our marks. In clamped AlScN it's 6 times. Films switch by nuclei and moving walls. That slope's relative changes, against those of coercive fields: the changes are 39% off; 12 of 14 go the right way. This met our marks."], "members": [{"member": "Ti", "r²SCAN+rVV10": 77.9, "r²SCAN": 74.5, "PBEsol": 75.3, "LDA": 78.7, "HSE06": 73.8}, {"member": "Zr", "r²SCAN+rVV10": 72.8, "r²SCAN": 70.5, "PBEsol": 70.2, "LDA": 72.5, "HSE06": 69.9}, {"member": "Hf", "r²SCAN+rVV10": 70.7, "r²SCAN": 68.8, "PBEsol": 67.9, "LDA": 70.3, "HSE06": 66.8}, {"member": "Si", "r²SCAN+rVV10": 84.3, "r²SCAN": 80.4, "PBEsol": 81.2, "LDA": 85.1, "HSE06": 79.4}, {"member": "Ge", "r²SCAN+rVV10": 89.4, "r²SCAN": 85.3, "PBEsol": 86.4, "LDA": 90.5, "HSE06": 84.0}, {"member": "Sn", "r²SCAN+rVV10": 87.6, "r²SCAN": 83.9, "PBEsol": 84.3, "LDA": 88.5, "HSE06": 83.3}], "agreement": {"margin": 2.0, "all methods": {"on_each_member's_sign": {"agree": 6, "disagree": 0}, "on_each_pair's_order": {"agree": 13, "disagree": 0, "too_close_to_tell": 2}}, "r²SCAN against r²SCAN+rVV10": {"on_each_member's_sign": {"agree": 6, "disagree": 0}, "on_each_pair's_order": {"agree": 13, "disagree": 0, "too_close_to_tell": 2}, "mean_difference": -3.22, "mean_absolute_difference_as_percent_of_the_mean_size": 4.0, "mean_absolute_difference_in_changes_between_members_as_percent_of_their_mean_size": 11.2}, "PBEsol against r²SCAN+rVV10": {"on_each_member's_sign": {"agree": 6, "disagree": 0}, "on_each_pair's_order": {"agree": 14, "disagree": 0, "too_close_to_tell": 1}, "mean_difference": -2.9, "mean_absolute_difference_as_percent_of_the_mean_size": 3.6, "mean_absolute_difference_in_changes_between_members_as_percent_of_their_mean_size": 3.6}, "LDA against r²SCAN+rVV10": {"on_each_member's_sign": {"agree": 6, "disagree": 0}, "on_each_pair's_order": {"agree": 14, "disagree": 0, "too_close_to_tell": 1}, "mean_difference": 0.483, "mean_absolute_difference_as_percent_of_the_mean_size": 0.9, "mean_absolute_difference_in_changes_between_members_as_percent_of_their_mean_size": 7.7}, "HSE06 against r²SCAN+rVV10": {"on_each_member's_sign": {"agree": 6, "disagree": 0}, "on_each_pair's_order": {"agree": 14, "disagree": 0, "too_close_to_tell": 1}, "mean_difference": -4.25, "mean_absolute_difference_as_percent_of_the_mean_size": 5.3, "mean_absolute_difference_in_changes_between_members_as_percent_of_their_mean_size": 10.9}}}, {"quantity": "the polarisation that reverses by the layered hexagonal structure, in μC/cm²", "methods_and_checks": ["DFT, from structures that the learned potential PET-MAD proposed. Each semilocal functional has its own relaxations, and any other method is a single point on those of r²SCAN+rVV10. The nearest checks against measurements follow, for r²SCAN+rVV10. The polarisation, against the remanent one of AlScN, AlBN, AlYN, AlGdN, GaScN and ZnMgO films: 7% off on 15 values (mark 10%); the changes are 37% off; 6 of 6 go the right way. This met our marks."], "members": [{"member": "Ti", "r²SCAN+rVV10": 129.3, "r²SCAN": 129.1, "PBEsol": 128.3, "LDA": 130.2}, {"member": "Zr", "r²SCAN+rVV10": 120.6, "r²SCAN": 120.6, "PBEsol": 119.5, "LDA": 120.8}, {"member": "Hf", "r²SCAN+rVV10": 121.7, "r²SCAN": 121.7, "PBEsol": 120.7, "LDA": 122.3}, {"member": "Si", "r²SCAN+rVV10": 137.3, "r²SCAN": 136.9, "PBEsol": 136.4, "LDA": 138.8}, {"member": "Ge", "r²SCAN+rVV10": 135.7, "r²SCAN": 135.3, "PBEsol": 134.9, "LDA": 137.3}, {"member": "Sn", "r²SCAN+rVV10": 130.3, "r²SCAN": 129.9, "PBEsol": 129.8, "LDA": 132.1}], "agreement": {"margin": 0.3, "all methods": {"on_each_member's_sign": {"agree": 6, "disagree": 0}, "on_each_pair's_order": {"agree": 15, "disagree": 0}}, "r²SCAN against r²SCAN+rVV10": {"on_each_member's_sign": {"agree": 6, "disagree": 0}, "on_each_pair's_order": {"agree": 15, "disagree": 0}, "mean_difference": -0.233, "mean_absolute_difference_as_percent_of_the_mean_size": 0.2, "mean_absolute_difference_in_changes_between_members_as_percent_of_their_mean_size": 2.7}, "PBEsol against r²SCAN+rVV10": {"on_each_member's_sign": {"agree": 6, "disagree": 0}, "on_each_pair's_order": {"agree": 15, "disagree": 0}, "mean_difference": -0.883, "mean_absolute_difference_as_percent_of_the_mean_size": 0.7, "mean_absolute_difference_in_changes_between_members_as_percent_of_their_mean_size": 2.9}, "LDA against r²SCAN+rVV10": {"on_each_member's_sign": {"agree": 6, "disagree": 0}, "on_each_pair's_order": {"agree": 15, "disagree": 0}, "mean_difference": 1.1, "mean_absolute_difference_as_percent_of_the_mean_size": 0.9, "mean_absolute_difference_in_changes_between_members_as_percent_of_their_mean_size": 9.2}}}]}